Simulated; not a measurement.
{"formula": "Cr3Rh4Si", "space_group": "I4/mmm", "property": "orbital make-up of the electronic states", "method": {"name": "r²SCAN, with Löwdin's projections of the states", "program": "our DFT code", "known_error": "In our tests on 61 crystals, our DFT code and VASP agreed within 0.05 eV on a centre and 1 point on a share nine times in ten, but another choice of orbitals often changes a share by 10 to 60% of itself, and typically moves a centre by 0.1 eV, or by 0.3 for an early metal's d and 0.7 for a metal's p."}, "notes": ["Our DFT code projects the states on free atoms' orbitals, made orthogonal by Löwdin's method, and our own script averages over energy, so counts and shares are approximate.", "A shell's centre is the mean energy of the middle 80% of its filled states, over all its element's atoms, and its marks are the means around their 10% and 90% points. Its count includes its share of the bonds, so a formally empty shell has one too.", "Energies are from the Fermi level, and states are counted down to −12 eV, or −17 for Cr 3d and Si 3p. A shell may have gaps between its marks, so its centre is a mean and needn't be a level. Weight in a distant band can pull a mark far out, and the centre too.", "Densities of states are of both spins, and are converged to about 5%, except beside narrow peaks and in dips. Those at the Fermi level are averaged over about 0.1 eV, so beside a steep edge they take in its tail.", "The rest of the states lies in shells that aren't named, such as most elements' outer s, or in no orbital, as between the atoms. Most metals' empty p shells aren't projected on, so their neighbours' counts and shares take in part of that weight.", "The remaining notes are on the crystal's structure and ground state.", "r²SCAN can give a metal moments that are too large, or that the real one lacks, and can choose the wrong order.", "r²SCAN's large moments on Cr made several metals' volumes over 5% too large in our tests."], "structure": {"cell": {"a": 3.921, "c": 13.932}, "sites": [["Cr", "2a", 0, 0, 0], ["Cr", "4e", 0, 0, 0.2511], ["Rh", "8g", 0, 0.5, 0.1164], ["Si", "2b", 0, 0, 0.5]], "relaxed_in": "r²SCAN", "starting_structure": "a calculated one from the Alexandria database"}, "values": {"filled_shells": {"Cr 3d": {"electrons_per_atom": 4.9, "centre_eV": -1.95, "lower_mark_eV": -4.5, "upper_mark_eV": -0.4}, "Rh 4d": {"electrons_per_atom": 8.3, "centre_eV": -2.94, "lower_mark_eV": -5.0, "upper_mark_eV": -0.9}, "Si 3p": {"electrons_per_atom": 2.8, "centre_eV": -4.61, "lower_mark_eV": -6.4, "upper_mark_eV": -1.1}}, "states_at_the_fermi_level_per_eV_per_atom": 0.71, "mean_states_per_eV_per_atom_in_ranges_from_the_fermi_level": {"−1.5 to 0 eV": 1.23, "−0.3 to 0 eV": 0.92, "0 to 0.3 eV": 0.55, "0 to 1.5 eV": 0.46}, "shares_at_the_fermi_level_percent": {"Cr 3d": 46, "Rh 4d": 37, "Si 3p": 3, "the rest": 13}, "states_at_the_fermi_level_per_eV_per_atom_of_its_element": {"Cr 3d": 0.86, "Rh 4d": 0.53, "Si 3p": 0.19}}, "ground_state": {"method": "r²SCAN", "program": "our DFT code", "energy_above_hull_meV_per_atom": 0, "magnetic_order": "antiferromagnetic"}, "notes_on_the_results": {"notes": ["Within 1.5 eV of the Fermi level the density of states, per eV and atom and averaged over about 0.1 eV, is highest (1.62) at −0.80 eV. Within 1.5 eV of the Fermi level it is lowest (0.29) at +1.35 eV."]}, "run_times": {"this_property": ["Our DFT code, r²SCAN single point with density of states (16 atoms, 243 k-points, 1,445-point k-mesh for the density of states, spin-polarised): 65 s on 16 vCPUs (Intel Xeon)."]}}